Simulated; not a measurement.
{"formula": "Fe2Rh4ZnGa", "space_group": "P4/mmm", "property": "electric field gradients and quadrupole couplings", "method": {"name": "r²SCAN", "program": "dft", "known_error": "In our tests on 74 crystals, none a known magnet or with a U, 83 quadrupole couplings lay typically 10% from the measured ones, but small ones can be far off, and in four salts with nearly degenerate d orbitals Fe's Mössbauer splittings were mostly 1.6 to 3 times too large."}, "notes": ["The gradients are for atoms at rest. Vzz is the tensor's principal value of largest size. A coupling is the size of eQVzz/h, for the isotope's tabulated quadrupole moment Q (Stone, IAEA, INDC(NDS)-0833, 2021). A site's number counts its element's sites in the structure's order.", "The gradients are those of the magnetic state, whose order, uneven filling of the orbitals or slight distortion can give a site a gradient or an asymmetry that the structure's symmetry forbids. Where it makes a site's atoms differ, the largest is given. An NQR line leaves out the hyperfine field of that order, which would split it.", "The remaining notes are on the crystal's structure and ground state.", "r²SCAN can give a metal moments that are too large, or that the real one lacks, and can choose the wrong order."], "caution": "Some of these results are doubtful; see the notes after them.", "values": {"sites": {"Fe1": {"Vzz_1e21_V_per_m2": -0.66, "asymmetry": 0.0}, "Fe2": {"Vzz_1e21_V_per_m2": 0.72, "asymmetry": 0.0}, "Rh": {"Vzz_1e21_V_per_m2": -1.23, "asymmetry": 1.0}, "Zn": {"Vzz_1e21_V_per_m2": 0.04, "asymmetry": 0.0, "isotope": "67Zn", "quadrupole_coupling_size_MHz": 0.124, "highest_NQR_line_MHz": 0.037}, "Ga": {"Vzz_1e21_V_per_m2": 0.04, "asymmetry": 0.0, "Vzz_axis": "along c", "isotope": "69Ga", "quadrupole_coupling_size_MHz": 0.168, "highest_NQR_line_MHz": 0.084}}}, "structure": {"cell": {"a": 4.222, "c": 5.973}, "sites": [["Fe", "1a", 0, 0, 0], ["Fe", "1d", 0.5, 0.5, 0.5], ["Rh", "4i", 0, 0.5, 0.2485], ["Zn", "1b", 0, 0, 0.5], ["Ga", "1c", 0.5, 0.5, 0]], "relaxed_in": "r²SCAN", "starting_structure": "a calculated one from the Open Quantum Materials Database"}, "ground_state": {"method": "r²SCAN", "program": "dft", "energy_above_hull_meV_per_atom": 0, "magnetic_order": "ferromagnetic"}, "notes_on_the_results": {"notes": ["At Ga, a coarser mesh of k-points changes the gradient by 34%.", "By Löwdin's projections, Ga's p orbital along the axis of Vzz holds 0.86 electrons, and the two across it 0.86 each on average. These counts move charge from anions to cations, so they compare only between sites with like neighbours, and to about 0.03 electron. In our tests an imbalance of under 0.2 electron followed the gradient poorly.", "At Fe1, Fe2, Rh and Zn, a coarser mesh of k-points may change the gradient by up to a quarter, or by 0.04 × 10²¹ V/m² where it is small.", "Where the asymmetry is near 1, Vzz's sign and axis say little."]}, "run_times": {"this_property": ["r²SCAN single point with electric field gradients, 2 runs (8 atoms, spin-polarised): 32 s (1,694 k-points) and 51 s (3,600 k-points) on 16 vCPUs (AMD EPYC).", "r²SCAN single point (8 atoms, 810 k-points, spin-polarised): 65 s on 4 vCPUs (AMD EPYC).", "Together these used 26 vCPU-minutes."]}}